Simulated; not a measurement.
{"fragment": "SiH", "formula": "SiH", "face": "TiSi(210)", "about": "Part of a network of reactions for the thermal atomic layer deposition of TiSi on itself. The slab was cut from the crystal at rev-vdW-DF2's lattice (a = 6.520, b = 3.632, c = 4.994 Å), and is 8.2 Å thick, with its lowest 56% of atoms held and Si outermost. In rev-vdW-DF2 it had the lowest surface energy of 38 endings of 9 low-index faces that aren't polar, each in its smallest cell, at chemical potentials midway between those of the film's equilibria with its two neighbouring solids. In rev-vdW-DF2's tests of this slab with Cl, CO and an adatom, a finer k-mesh than the energies' moved an energy of adsorption by up to 0.005 eV (0.3%), a wider cell (where the site was the same) by 0.006 eV (0.4%), and more held layers by 0.03 eV (1.6%), where the percentages are of those energies' mean size.", "method": "Plane-wave PAW DFT. rev-vdW-DF2 made the structures and vibrations, from starts that learned potentials proposed, and r²SCAN+rVV10, optB88-vdW and RPBE are single points on those structures. optB88-vdW is close kin to rev-vdW-DF2, so their agreement shows little, and RPBE has no dispersion, so it binds large fragments too weakly. A star marks what is adsorbed. Each fragment is alone in its cell on a clean face, where a film that grows is crowded and rough. Energies are electronic, with no zero-point energy unless they say so. The slab is Ti32Si32, with its lowest 36 atoms held, in a cell of 0.97 nm² by 25 Å, with a dipole correction. Its k-mesh is 2×2 shifted for structures and 3×3 shifted for energies, which are extrapolated from a Gaussian smearing of 0.2 eV. Each energy had a search for lower electronic states. rev-vdW-DF2's also tested for a magnet, and the other methods have spin only where it found one. Free molecules and solids were relaxed in rev-vdW-DF2 too, in cells and meshes of their own, and each method has one cutoff for them and the slab. Atoms count as bonded within 1.22 times the sum of their covalent radii plus 0.1 Å, and hollows of different stacking aren't told apart. Wavenumbers are with the slab held still, so by the reduced mass the stretch of a bond to one of its atoms is too low, by up to about half where that atom is much the lighter.", "search": "The learned potential PET-MAD relaxed 32 starts, which were made by docking it at random sites. It then tried 16 changes to the lowest. Another learned potential relaxed 48 more starts. DFT relaxed 5 of the proposed structures.", "known_errors": ["Against 9 binding energies of H, O and small molecules on Ru, Rh and Ir, derived from measurements, the mean absolute error was 0.33 eV (29% of the mean size) in rev-vdW-DF2, 0.49 (43%) in r²SCAN+rVV10, 0.33 (29%) in optB88-vdW and 0.29 (25%) in RPBE. In rev-vdW-DF2, all of them were too strong. RPBE's error is mostly that of NH₃ and two alkanes, which it binds too weakly or not at all. In rev-vdW-DF2, 7 differences between them of over 0.2 eV (0.61 on average) were 25% off, and 100% had the right sign. So rev-vdW-DF2 missed our pass mark (0.2 eV and 25%, with differences under 50% off and 85% right in sign). Trends between faces are barely tested. No measured case had a halogen, a precursor or a large ligand, or was on Mo or a compound.", "A random 75 early fragments were searched again, about three times as hard and from another seed. In rev-vdW-DF2 that found a state over 0.1 eV lower (3% of a mean formation energy) in 6 of them, by at most 0.8 eV. The larger ones among them had had about 50 to 65 starts on PET-MAD, where later ones have 112."], "formation_energy_eV": {"reaction": "SiH4(g) → SiH* + 1.5 H2(g)", "rev-vdW-DF2": -0.16, "r²SCAN+rVV10": -0.03, "optB88-vdW": -0.06, "RPBE": 0.24, "range": "0.40 eV, 327% of their mean size (0.13 eV without RPBE)", "signs": "differ, but only by RPBE's"}, "in_rev-vdW-DF2": {"bonded": "Si to 1 Si and 2 Ti; H to 1 Ti", "bonds_to_the_slab_Å": {"Si1–Si(s)": [2.46], "Si1–Ti(s)": [2.57, 2.65], "H2–Ti(s)": [1.98]}, "own_bonds_Å": {"Si1–H2": 1.57}, "bader_charge_e": -0.36, "bader_charges_e": {"Si1": 0.3, "H2": -0.66}, "work_function_eV": {"clean": 4.59, "with_it": 4.68}, "d_band_centre_of_the_bonded_atoms_when_clean_eV": 1.05, "largest_move_of_a_slab_atom_Å": 0.11, "wavenumbers_cm-1": "124 195 246 479 946 1699", "poses_and_their_eV_above_it_on_the_structures_mesh": [["Si to 1 Si and 2 Ti; H to 1 Ti", 0.0], ["Si to 1 Si and 2 Ti; H to 1 Ti", 0.07], ["Si to 2 Si and 2 Ti; H to 1 Ti", 0.08], ["Si to 1 Si and 3 Ti; H to 1 Ti", 0.16], ["Si to 2 Si and 2 Ti", 0.19]], "structure_Å": "Si1 0.00 0.00 1.42; H2 -0.76 -1.37 1.53; Ti(s) 0.08 1.27 -0.81; Ti(s) -0.55 -1.87 -0.37; Si(s) 1.82 -0.88 0.03"}, "run_times": ["a search for a fragment's poses with the learned potential PET-MAD (66 atoms): 129 s on 16 vCPUs (Intel Xeon).", "relaxations with a learned potential, and not DFT (66 atoms): 2 s on one shared H100.", "rev-vdW-DF2 relaxation of a slab, 6 runs (64 to 66 atoms): 35 to 74 s each on 16 vCPUs (AMD EPYC, Intel Xeon).", "rev-vdW-DF2 single point on a slab, with a search for lower electronic states, 3 runs (64 to 66 atoms): 60 to 227 s each on 16 vCPUs (AMD EPYC, Intel Xeon).", "r²SCAN+rVV10 single point on a slab, with a search for lower electronic states, 2 runs (64 to 66 atoms): 128 to 346 s each on 16 vCPUs (Intel Xeon).", "optB88-vdW single point on a slab, with a search for lower electronic states, 2 runs (64 to 66 atoms): 72 to 76 s each on 16 vCPUs (Intel Xeon).", "RPBE single point on a slab, with a search for lower electronic states, 2 runs (64 to 66 atoms): 25 to 32 s each on 16 vCPUs (AMD EPYC, Intel Xeon).", "rev-vdW-DF2 force constants of an adsorbate by finite differences in the DFT code (66 atoms): 121 s on 16 vCPUs (AMD EPYC)."]}